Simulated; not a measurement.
{"formula": "C13H16N4PtS4", "space_group": "P-1", "property": "electric field gradients and quadrupole couplings", "method": {"name": "r²SCAN+rVV10", "program": "dft", "known_error": "In our tests on 74 crystals, 83 quadrupole couplings of various elements lay typically 10% from the measured ones, and within 25% four times in five, though small ones can be far off."}, "notes": ["The gradients are for atoms at rest. Vzz is the tensor's principal value of largest size. A coupling is the size of eQVzz/h, for the isotope's tabulated quadrupole moment Q (Stone, IAEA, INDC(NDS)-0833, 2021). A site's number counts its element's sites in the structure's order.", "Spin–orbit coupling is left out, which can move the gradients at and beside Pt. In our tests it moved some heavy elements' by next to nothing, and Bi's in Bi₂Se₃ by over half.", "Our tests had no ²H, and no ¹⁴N in a molecule. Where water or a CH₃, NH₃ or NH₄ group turns, a measured coupling is an average, and can be far smaller."], "caution": "Some of these results are doubtful; see the notes after them.", "structure": {"cell": {"a": 8.559, "b": 10.27, "c": 10.448, "alpha": 88.83, "beta": 76.39, "gamma": 69.63}, "sites": [["N", "2i", 0.0362, 0.0801, 0.3603], ["N", "2i", 0.1061, 0.665, 0.2759], ["N", "2i", 0.3506, 0.8076, 0.2505], ["N", "2i", 0.4467, 0.7276, 0.6658], ["H", "2i", 0.006, 0.48, 0.6582], ["H", "2i", 0.0936, 0.3069, 0.4653], ["H", "2i", 0.1189, 0.3525, 0.7498], ["H", "2i", 0.1668, 0.8367, 0.4282], ["H", "2i", 0.1936, 0.1718, 0.5576], ["H", "2i", 0.2787, 0.305, 0.5136], ["H", "2i", 0.2574, 0.4672, 0.3109], ["H", "2i", 0.2622, 0.6057, 0.4984], ["H", "2i", 0.3659, 0.554, 0.1974], ["H", "2i", 0.3762, 0.8069, 0.4431], ["H", "2i", 0.3709, 0.0731, 0.2129], ["H", "2i", 0.3945, 0.0173, 0.3708], ["H", "2i", 0.4036, 0.2213, 0.7377], ["H", "2i", 0.4678, 0.5583, 0.3896], ["H", "2i", 0.4272, 0.9747, 0.7492], ["H", "2i", 0.4454, 0.1657, 0.8903], ["Pt", "1a", 0, 0, 0], ["Pt", "1c", 0, 0.5, 0], ["C", "2i", -0.0023, 0.8313, 0.7104], ["C", "2i", 0.0356, 0.723, 0.7957], ["C", "2i", 0.0492, 0.3688, 0.672], ["C", "2i", 0.0964, 0.7785, 0.2104], ["C", "2i", 0.1599, 0.2831, 0.5449], ["C", "2i", 0.2023, 0.6579, 0.8064], ["C", "2i", 0.247, 0.8235, 0.1711], ["C", "2i", 0.272, 0.5673, 0.2918], ["C", "2i", 0.3015, 0.7735, 0.3884], ["C", "2i", 0.332, 0.6194, 0.3999], ["C", "2i", 0.335, 0.6985, 0.7307], ["C", "2i", 0.4564, 0.0005, 0.2656], ["C", "2i", 0.5013, 0.8506, 0.2162], ["S", "2i", 0.0862, 0.126, 0.8337], ["S", "2i", 0.1352, 0.3213, 0.116], ["S", "2i", 0.2587, 0.5259, 0.9115], ["S", "2i", 0.2762, 0.9007, 0.0255]], "relaxed_in": "r²SCAN+rVV10", "starting_structure": "a measured one from the Crystallography Open Database"}, "values": {"sites": {"N1": {"Vzz_1e21_V_per_m2": -7.67, "asymmetry": 0.26, "Vzz_axis": "towards a neighbouring C", "isotope": "14N", "quadrupole_coupling_size_MHz": 3.79, "highest_NQR_line_MHz": 3.09}, "N2": {"Vzz_1e21_V_per_m2": -5.87, "asymmetry": 0.14, "Vzz_axis": "at 86° to its shortest bond (to C)", "isotope": "14N", "quadrupole_coupling_size_MHz": 2.9, "highest_NQR_line_MHz": 2.28}, "N3": {"Vzz_1e21_V_per_m2": -5.29, "asymmetry": 0.19, "Vzz_axis": "at 82° to its shortest bond (to C)", "isotope": "14N", "quadrupole_coupling_size_MHz": 2.61, "highest_NQR_line_MHz": 2.08}, "N4": {"Vzz_1e21_V_per_m2": -7.57, "asymmetry": 0.28, "Vzz_axis": "towards a neighbouring C", "isotope": "14N", "quadrupole_coupling_size_MHz": 3.74, "highest_NQR_line_MHz": 3.07}, "H1": {"Vzz_1e21_V_per_m2": 2.72, "asymmetry": 0.09, "isotope": "2H", "quadrupole_coupling_size_MHz": 0.188, "highest_NQR_line_MHz": 0.146}, "H2": {"Vzz_1e21_V_per_m2": 2.82, "asymmetry": 0.03, "isotope": "2H", "quadrupole_coupling_size_MHz": 0.195, "highest_NQR_line_MHz": 0.148}, "H3": {"Vzz_1e21_V_per_m2": 2.57, "asymmetry": 0.08, "isotope": "2H", "quadrupole_coupling_size_MHz": 0.178, "highest_NQR_line_MHz": 0.137}, "H4": {"Vzz_1e21_V_per_m2": 2.58, "asymmetry": 0.07, "isotope": "2H", "quadrupole_coupling_size_MHz": 0.178, "highest_NQR_line_MHz": 0.137}, "H5": {"Vzz_1e21_V_per_m2": 2.78, "asymmetry": 0.04, "isotope": "2H", "quadrupole_coupling_size_MHz": 0.192, "highest_NQR_line_MHz": 0.146}, "H6": {"Vzz_1e21_V_per_m2": 2.74, "asymmetry": 0.01, "isotope": "2H", "quadrupole_coupling_size_MHz": 0.189, "highest_NQR_line_MHz": 0.143}, "H7": {"Vzz_1e21_V_per_m2": 2.71, "asymmetry": 0.08, "isotope": "2H", "quadrupole_coupling_size_MHz": 0.187, "highest_NQR_line_MHz": 0.144}, "H8": {"Vzz_1e21_V_per_m2": 2.73, "asymmetry": 0.02, "isotope": "2H", "quadrupole_coupling_size_MHz": 0.189, "highest_NQR_line_MHz": 0.143}, "H9": {"Vzz_1e21_V_per_m2": 2.61, "asymmetry": 0.08, "isotope": "2H", "quadrupole_coupling_size_MHz": 0.18, "highest_NQR_line_MHz": 0.139}, "H10": {"Vzz_1e21_V_per_m2": 2.7, "asymmetry": 0.08, "isotope": "2H", "quadrupole_coupling_size_MHz": 0.187, "highest_NQR_line_MHz": 0.144}, "H11": {"Vzz_1e21_V_per_m2": 2.8, "asymmetry": 0.03, "isotope": "2H", "quadrupole_coupling_size_MHz": 0.193, "highest_NQR_line_MHz": 0.146}, "H12": {"Vzz_1e21_V_per_m2": 2.83, "asymmetry": 0.04, "isotope": "2H", "quadrupole_coupling_size_MHz": 0.195, "highest_NQR_line_MHz": 0.149}, "H13": {"Vzz_1e21_V_per_m2": 2.73, "asymmetry": 0.08, "isotope": "2H", "quadrupole_coupling_size_MHz": 0.189, "highest_NQR_line_MHz": 0.145}, "H14": {"Vzz_1e21_V_per_m2": 2.76, "asymmetry": 0.02, "isotope": "2H", "quadrupole_coupling_size_MHz": 0.191, "highest_NQR_line_MHz": 0.144}, "H15": {"Vzz_1e21_V_per_m2": 2.85, "asymmetry": 0.02, "isotope": "2H", "quadrupole_coupling_size_MHz": 0.197, "highest_NQR_line_MHz": 0.149}, "H16": {"Vzz_1e21_V_per_m2": 2.66, "asymmetry": 0.08, "isotope": "2H", "quadrupole_coupling_size_MHz": 0.184, "highest_NQR_line_MHz": 0.141}, "Pt1": {"Vzz_1e21_V_per_m2": null}, "Pt2": {"Vzz_1e21_V_per_m2": null}, "C1": {"Vzz_1e21_V_per_m2": -3.49, "asymmetry": 0.04}, "C2": {"Vzz_1e21_V_per_m2": 0.85, "asymmetry": 0.76}, "C3": {"Vzz_1e21_V_per_m2": 3.79, "asymmetry": 0.24}, "C4": {"Vzz_1e21_V_per_m2": 2.01, "asymmetry": 0.4}, "C5": {"Vzz_1e21_V_per_m2": 0.97, "asymmetry": 0.29}, "C6": {"Vzz_1e21_V_per_m2": 0.98, "asymmetry": 0.4}, "C7": {"Vzz_1e21_V_per_m2": 2.22, "asymmetry": 0.29}, "C8": {"Vzz_1e21_V_per_m2": 3.87, "asymmetry": 0.33}, "C9": {"Vzz_1e21_V_per_m2": 3.98, "asymmetry": 0.36}, "C10": {"Vzz_1e21_V_per_m2": 0.9, "asymmetry": 0.84}, "C11": {"Vzz_1e21_V_per_m2": -3.55, "asymmetry": 0.08}, "C12": {"Vzz_1e21_V_per_m2": 1.22, "asymmetry": 0.27}, "C13": {"Vzz_1e21_V_per_m2": 3.8, "asymmetry": 0.22}, "S1": {"Vzz_1e21_V_per_m2": 16.3, "asymmetry": 0.21, "isotope": "33S", "quadrupole_coupling_size_MHz": 27.4, "highest_NQR_line_MHz": 13.8}, "S2": {"Vzz_1e21_V_per_m2": 18.8, "asymmetry": 0.43, "isotope": "33S", "quadrupole_coupling_size_MHz": 31.5, "highest_NQR_line_MHz": 16.2}, "S3": {"Vzz_1e21_V_per_m2": 18.7, "asymmetry": 0.41, "isotope": "33S", "quadrupole_coupling_size_MHz": 31.3, "highest_NQR_line_MHz": 16.1}, "S4": {"Vzz_1e21_V_per_m2": 17.6, "asymmetry": 0.57, "isotope": "33S", "quadrupole_coupling_size_MHz": 29.5, "highest_NQR_line_MHz": 15.5}}}, "ground_state": {"method": "r²SCAN+rVV10", "program": "dft", "energy_above_hull_meV_per_atom": 233, "magnetic_order": "none"}, "notes_on_the_results": {"notes": ["In 10²¹ V/m², Vzz comes out as +6.65 (asymmetry 0.67) at Pt1 and −15.6 (asymmetry 0.35) at Pt2. That isn't given as a value, since it's what is left of large parts that cancel, on which our codes have disagreed.", "By Löwdin's projections, N1's p orbital along the axis of Vzz holds 1.49 electrons, and the two across it 1.12 each on average; N2's p orbital along the axis of Vzz holds 1.45 electrons, and the two across it 1.19 each on average; N4's p orbital along the axis of Vzz holds 1.49 electrons, and the two across it 1.12 each on average. These counts move charge from anions to cations, so they compare only between sites with like neighbours, and to about 0.03 electron. In our tests such counts followed large changes of a gradient, but not always those of about 10%.", "Where the asymmetry is near 1, Vzz's sign and axis say little.", "The remaining notes are on the crystal's structure and ground state.", "Its volume ends 5% smaller than in the measured structure from which it began. The calculation leaves out thermal and zero-point expansion.", "In r²SCAN+rVV10, a gap as narrow as this crystal's is often half the real one, or less."]}, "run_times": {"this_property": ["r²SCAN+rVV10 single point with electric field gradients (76 atoms, 60 k-points): 53 s on 16 vCPUs (Intel Xeon).", "r²SCAN+rVV10 single point (76 atoms, 60 k-points): 39 s on 16 vCPUs (AMD EPYC).", "Together these used 25 vCPU-minutes."]}}